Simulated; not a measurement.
{"formula": "NaLiTlBr3", "space_group": "P2_1/m", "property": "spin–orbit splittings at the band edges", "method": {"name": "r²SCAN with spin–orbit coupling", "program": "dft", "known_error": "In our tests on 11 semiconductors with no atom heavier than tellurium, r²SCAN's split-off energies were typically 5% under the measured ones (in Carrier and Wei, arXiv:cond-mat/0403409), while its gaps are usually too narrow, and its spin splittings have had only one test against measurement (Sakano et al., arXiv:1205.3005)."}, "notes": ["The bands, and so the gap, were made self-consistent with spin–orbit coupling, with no atom moved.", "The crystal has an inversion, which with time reversal keeps every level twofold, so no band's spins are split.", "Coordinates of k are in the reciprocal axes of the conventional cell.", "The remaining notes are on the crystal's structure and ground state.", "Without spin–orbit coupling, the gap in r²SCAN+rVV10 of a halide of Tl or Pb is typically about 10% too narrow.", "With spin–orbit coupling a gap in r²SCAN+rVV10 is usually too narrow, so it needn't be nearer the real one than the gap without."], "values": {"r²SCAN_gap_without_the_coupling_eV": 4.08, "r²SCAN_gap_with_the_coupling_eV": 3.76, "valence_top_at": "zone-boundary point k = (0.5, 0, −0.5)", "conduction_bottom_at": "zone-boundary point k = (0.5, 0, −0.5)", "valence_spin_splitting_meV": 0, "valence_spin_splitting_coefficient_α_eV_Å": 0, "conduction_spin_splitting_meV": 0, "conduction_spin_splitting_coefficient_α_eV_Å": 0}, "structure": {"cell": {"a": 8.769, "b": 4.318, "c": 9.519, "beta": 104.9}, "sites": [["Na", "2e", 0.1626, 0.25, 0.1362], ["Li", "2e", 0.594, 0.25, 0.6097], ["Tl", "2e", 0.7039, 0.25, 0.2284], ["Br", "2e", 0.0468, 0.25, 0.8238], ["Br", "2e", 0.3046, 0.25, 0.4672], ["Br", "2e", 0.607, 0.25, 0.8714]], "relaxed_in": "r²SCAN+rVV10", "starting_structure": "a calculated one from the Alexandria database"}, "ground_state": {"method": "r²SCAN+rVV10", "program": "dft", "energy_above_hull_meV_per_atom": 39, "magnetic_order": "none"}, "notes_on_the_results": {"notes": ["Without the coupling, neither edge is a threefold level that lies clear of the other bands, so no split-off energy is given."]}, "run_times": {"this_property": ["r²SCAN single point, 2 runs (12 atoms): 6 s (30 k-points) and 14 s (120 k-points) on 4 vCPUs (Intel Xeon).", "r²SCAN single point with band energies (12 atoms, 30 k-points, bands at 84 k-points): 6 s on 16 vCPUs (Intel Xeon).", "r²SCAN single point with band energies (12 atoms, 30 k-points, bands at 28 k-points): 11 s on 4 vCPUs (Intel Xeon).", "r²SCAN+SOC single point with band energies (12 atoms, 30 k-points, with a search for the band edges over many further k-points): 8 s on 16 vCPUs (Intel Xeon).", "Together these used 5.8 vCPU-minutes."]}}